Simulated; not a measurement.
{"formula": "V2W5Mo5", "space_group": "C2/m", "property": "orbital make-up of the electronic states", "method": {"name": "r²SCAN, with Löwdin's projections of the states", "program": "our DFT code", "known_error": "In our tests on 61 crystals, our DFT code and VASP agreed within 0.05 eV on a centre and 1 point on a share nine times in ten, but another choice of orbitals often changes a share by 10 to 60% of itself, and typically moves a centre by 0.1 eV, or by 0.3 for an early metal's d and 0.7 for a metal's p."}, "notes": ["Our DFT code projects the states on free atoms' orbitals, made orthogonal by Löwdin's method, and our own script averages over energy, so counts and shares are approximate.", "A shell's centre is the mean energy of the middle 80% of its filled states, over all its element's atoms, and its marks are the means around their 10% and 90% points. Its count includes its share of the bonds, so a formally empty shell has one too.", "Energies are from the Fermi level, and states are counted down to −17 eV. A shell may have gaps between its marks, so its centre is a mean and needn't be a level. Weight in a distant band can pull a mark far out, and the centre too.", "Densities of states are of both spins, and are converged to about 5%, except beside narrow peaks and in dips. Those at the Fermi level are averaged over about 0.1 eV, so beside a steep edge they take in its tail.", "The rest of the states lies in shells that aren't named, such as most elements' outer s, or in no orbital, as between the atoms. Most metals' empty p shells aren't projected on, so their neighbours' counts and shares take in part of that weight.", "These states are calculated without spin–orbit coupling, which would split W 5d."], "structure": {"cell": {"a": 13.279, "b": 4.428, "c": 7.659, "beta": 125.21}, "sites": [["V", "4i", 0.1677, 0, 0.8365], ["W", "2a", 0, 0, 0], ["W", "4i", 0.083, 0, 0.4187], ["W", "4i", 0.2506, 0, 0.2487], ["Mo", "2d", 0, 0.5, 0.5], ["Mo", "4i", 0.3331, 0, 0.6682], ["Mo", "4i", 0.4139, 0, 0.0829]], "relaxed_in": "r²SCAN", "starting_structure": "a calculated one from the Alexandria database"}, "values": {"filled_shells": {"V 3d": {"electrons_per_atom": 3.9, "centre_eV": -1.93, "lower_mark_eV": -4.0, "upper_mark_eV": -0.6}, "W 5d": {"electrons_per_atom": 4.9, "centre_eV": -2.83, "lower_mark_eV": -4.8, "upper_mark_eV": -1.0}, "Mo 4d": {"electrons_per_atom": 5.2, "centre_eV": -2.87, "lower_mark_eV": -4.9, "upper_mark_eV": -1.1}}, "states_at_the_fermi_level_per_eV_per_atom": 0.44, "mean_states_per_eV_per_atom_in_ranges_from_the_fermi_level": {"−1.5 to 0 eV": 0.83, "−0.3 to 0 eV": 0.42, "0 to 0.3 eV": 0.45, "0 to 1.5 eV": 0.71}, "shares_at_the_fermi_level_percent": {"Mo 4d": 31, "W 5d": 30, "V 3d": 21, "the rest": 17}, "states_at_the_fermi_level_per_eV_per_atom_of_its_element": {"V 3d": 0.56, "W 5d": 0.32, "Mo 4d": 0.33}}, "ground_state": {"method": "r²SCAN", "program": "our DFT code", "energy_above_hull_meV_per_atom": 12, "magnetic_order": "none"}, "notes_on_the_results": {"notes": ["Within 1.5 eV of the Fermi level the density of states, per eV and atom and averaged over about 0.1 eV, is highest (1.62) at the lower end of that range. Within 1.5 eV of the Fermi level it is lowest (0.42) at −0.15 eV."]}, "run_times": {"this_property": ["Our DFT code, r²SCAN single point with density of states (12 atoms, 9×9×9 k-mesh, 17×17×17 k-mesh for the density of states): 86 s on 16 vCPUs (AMD EPYC)."]}}